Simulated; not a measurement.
{"formula": "Y3CoAg", "space_group": "P-1", "property": "a calculation that gave no result", "of": {"calculation": "a calculation of field gradients", "settings": {"element": "Co", "spin_orbit": false}}, "method": {"name": "a calculation of field gradients, for the crystal as relaxed in r²SCAN", "program": "dft"}, "notes": ["The remaining notes are on the crystal's structure and ground state.", "r²SCAN puts the magnetic metals Cr, Fe and Co too low in energy beside many of their compounds, so one that has been made can seem unstable, most of all where that element is among its competing phases.", "r²SCAN can give a metal moments that are too large, or that the real one lacks, and can choose the wrong order."], "caution": "The crystal's structure or ground state is in some doubt; see the notes after the results.", "structure": {"cell": {"a": 5.649, "b": 6.306, "c": 8, "alpha": 73.28, "beta": 82.89, "gamma": 65.66}, "sites": [["Y", "2i", 0.0316, 0.1671, 0.1334], ["Y", "2i", 0.3761, 0.4698, 0.2237], ["Y", "2i", 0.3162, 0.1993, 0.6737], ["Co", "2i", 0.459, 0.8474, 0.9856], ["Ag", "2i", 0.1754, 0.7648, 0.5029]], "relaxed_in": "r²SCAN", "starting_structure": "a calculated one from the Alexandria database"}, "ground_state": {"method": "r²SCAN", "program": "dft", "energy_above_hull_meV_per_atom": 64, "magnetic_order": "antiferromagnetic"}, "notes_on_the_results": {"notes": ["The electrons settled in another state when they were calculated again.", "The remaining notes are on the crystal's structure and ground state.", "The crystal's relaxation moved far from the starting structure."]}, "run_times": {"this_calculation": ["r²SCAN single point with electric field gradients, 5 runs (20 atoms, spin-polarised): from 5.4 min (200 k-points) to 12 min (384 k-points) on 16 vCPUs (AMD EPYC), summing to 41 min."]}}